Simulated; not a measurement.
{"formula": "GdCo3Ga2", "space_group": "P6/mmm", "property": "electric field gradients and quadrupole couplings", "method": {"name": "r²SCAN", "program": "dft", "known_error": "In our tests on 74 crystals, none a known magnet or with a U, 83 quadrupole couplings lay typically 10% from the measured ones, but small ones can be far off, and in four salts with nearly degenerate d orbitals Fe's Mössbauer splittings were mostly 1.6 to 3 times too large."}, "notes": ["The gradients are for atoms at rest. Vzz is the tensor's principal value of largest size. A coupling is the size of eQVzz/h, for the isotope's tabulated quadrupole moment Q (Stone, IAEA, INDC(NDS)-0833, 2021). A site's number counts its element's sites in the structure's order.", "Spin–orbit coupling is left out, which can move the gradients at and beside Gd. In our tests it moved some heavy elements' by next to nothing, and Bi's in Bi₂Se₃ by over half.", "The gradient at Gd1 and Gd2 is less sure than the known error says: in our tests on three metals, Gd's was 0.4 to 1.6 times the measured one.", "The gradients are those of the magnetic state, whose order, uneven filling of the orbitals or slight distortion can give a site a gradient or an asymmetry that the structure's symmetry forbids. Where it makes a site's atoms differ, the largest is given. An NQR line leaves out the hyperfine field of that order, which would split it.", "The remaining notes are on the crystal's structure and ground state.", "r²SCAN puts the magnetic metals Cr, Fe and Co too low in energy beside many of their compounds, so one that has been made can seem unstable, most of all where that element is among its competing phases.", "A non-collinear magnetic order, of which none was calculated, may be lower.", "r²SCAN can give a metal moments that are too large, or that the real one lacks, and can choose the wrong order."], "caution": "Some of these results are doubtful; see the notes after them.", "values": {"sites": {"Gd1": {"Vzz_1e21_V_per_m2": 24.7, "asymmetry": 0.0, "isotope": "155Gd", "quadrupole_coupling_size_MHz": 758, "highest_NQR_line_MHz": 379}, "Gd2": {"Vzz_1e21_V_per_m2": -5.48, "asymmetry": 0.0, "isotope": "155Gd", "quadrupole_coupling_size_MHz": 168, "highest_NQR_line_MHz": 84.2}, "Co1": {"Vzz_1e21_V_per_m2": -0.56, "asymmetry": 0.99, "isotope": "59Co", "quadrupole_coupling_size_MHz": 5.68, "highest_NQR_line_MHz": 1.09}, "Co2": {"Vzz_1e21_V_per_m2": -2.25, "asymmetry": 0.17, "isotope": "59Co", "quadrupole_coupling_size_MHz": 22.8, "highest_NQR_line_MHz": 4.87}, "Ga": {"Vzz_1e21_V_per_m2": -9.75, "asymmetry": 0.72, "Vzz_axis": "along c", "isotope": "69Ga", "quadrupole_coupling_size_MHz": 40.3, "highest_NQR_line_MHz": 21.8}}}, "structure": {"cell": {"a": 8.815, "c": 4}, "sites": [["Gd", "1a", 0, 0, 0], ["Gd", "2d", "1/3", "2/3", 0.5], ["Co", "3f", 0.5, 0, 0], ["Co", "6l", 0.1849, 0.3698, 0], ["Ga", "6k", 0.3077, 0, 0.5]], "relaxed_in": "r²SCAN", "starting_structure": "a calculated one from the Open Quantum Materials Database"}, "ground_state": {"method": "r²SCAN", "program": "dft", "energy_above_hull_meV_per_atom": 81, "magnetic_order": "ferrimagnetic", "kind_of_order_is_decided_in_this_method": false}, "notes_on_the_results": {"notes": ["By Löwdin's projections, Ga's p orbital along the axis of Vzz holds 1.01 electrons, and the two across it 0.78 each on average. These counts move charge from anions to cations, so they compare only between sites with like neighbours, and to about 0.03 electron. In our tests such counts followed large changes of a gradient, but not always those of about 10%.", "At Gd1, Gd2, Co1 and Co2, a coarser mesh of k-points may change the gradient by up to a quarter, or by 0.04 × 10²¹ V/m² where it is small.", "Where the asymmetry is near 1, Vzz's sign and axis say little.", "The remaining notes are on the crystal's structure and ground state.", "Another structure of this formula, one built by analogy with a form of TbCo₃Ga₂, in space group P-62m, lies 17 meV per atom below the crystal.", "The magnetic order is undecided, since the lowest states are too close to rank with confidence."]}, "run_times": {"this_property": ["r²SCAN single point with electric field gradients, 2 runs (18 atoms, spin-polarised): 75 s (468 k-points) and 2.2 min (1,024 k-points) on 16 vCPUs (AMD EPYC).", "r²SCAN single point (18 atoms, 504 k-points, spin-polarised): 1.8 min on 16 vCPUs (AMD EPYC).", "Together these used 83 vCPU-minutes."]}}